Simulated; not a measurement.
{"title": "A matched pair for the selective deposition of HfO₂: Hf(NMe₂)₄, with SiMe₂(NMe₂)₂ as the inhibitor, on Co(0001) and on HfO₂", "precursor": "Hf(NMe₂)₄ [tetrakis(dimethylamido)hafnium]", "inhibitor": "SiMe₂(NMe₂)₂ [bis(dimethylamino)dimethylsilane]", "co-reactant": "H₂O [water]", "series": ["Selective deposition: Hf(NMe₂)₄ [tetrakis(dimethylamido)hafnium], after SiMe₂(NMe₂)₂ [bis(dimethylamino)dimethylsilane], on two surfaces. The first is each member in turn, and the second is amorphous HfO₂ with 6.7 OH per nm²", "Selective deposition: Hf(NMe₂)₄ [tetrakis(dimethylamido)hafnium], after each inhibitor, on two surfaces. The first is bare Co(0001), and the second is amorphous HfO₂ with 6.7 OH per nm²"], "method": "Plane-wave PAW DFT, on periodic slabs. Learned potentials quenched any glass and proposed the poses and paths, and r²SCAN+rVV10 refined the lowest, so it gives the structures, bond lengths and charges. The other functionals' energies are single points on those structures, with hybrids only where the slab has a gap. A lower pose or path may exist, and only a few sorts of first reaction were searched. On a layer those were up to three sorts at what is left of the surface, and one attack on the inhibitor.", "known_errors": "Such calculations failed our test of whether they predict a measured selectivity. A kinetic rule, which we fixed beforehand, turned their energies into a call of growth on one surface, on the other, or with no selectivity. It was right for 22 of 50 published cases (44%), where always saying “no selectivity” is right for 25. Of the 25 selective cases it got 6 and had 3 backwards, and it called 9 of the other 25 selective. Where all the functionals agreed it was right for 19 of 38. On 24 further cases it got 11, as does that same guess. This tests the slabs, the energies and that rule together, and says nothing of any one energy's accuracy. The simpler comparisons of rates that are given here weren't tested themselves, and neither they nor the methods' agreement should be read as a forecast of whether or where a film grows. Each surface is one small, ideal patch, which is taken to stay as it is. A rate is that of the most reactive site that was found, however scarce, so a face with few such sites can seem as reactive as one with many. Steps, grain boundaries, dirt, later reactions, the precursor's decomposition in the gas and the growth of nuclei are left out, so a ratio of first steps' rates isn't a film's selectivity. This method's transition states missed our check against measurements: r²SCAN+rVV10 put 18 of 19, mostly of small molecules on silicon and metals, lower against the gas than experiments do, and was off by 0.38 eV on average (76% of their mean size, or 3.7 decades in a rate at 250 °C), and rev-vdW-DF2 by 0.30 eV (59%). A second check judged r²SCAN+rVV10's mean errors by pass marks that we fixed beforehand. Its measurements are mostly of small molecules, and its desorptions mostly of weakly bound ones, near 200 K. The 55 free-energy barriers to desorption from metals were 22% off, mostly too high, which passes, but is no better than guessing one value for all (rev-vdW-DF2 was 30% off, mostly too low, and misses). Without Au and Ag r²SCAN+rVV10's error is 32%, which would miss. The 31 on bare oxides and graphite were 18% off, which passes (rev-vdW-DF2 was 29% off, and misses). The 20 prefactors of desorption were 1.5 decades off, mostly too high, which only just passes, but is no better than guessing one value for all. The 16 free-energy barriers to a first reaction on metals were 26% off, mostly too low, which misses (rev-vdW-DF2 was 26% off, mostly too low, and misses). The 14 free-energy barriers to a layer's decomposition on metals were 51% off, mostly too high, which misses, and is no better than guessing one value for all (rev-vdW-DF2 was 50% off, and misses). The worst was four times too high, in a perfect layer that left its fragments no free site, and 3 more layers gave no value. The 10 chances that a precursor reacts at a collision were 4.2 decades off, too high in 8, which misses, and is no better than guessing one value for all (rev-vdW-DF2 was 4.0 decades off, too high in 8, and misses). About half of those references are our estimates from the dose that saturates a face, whereas the calculation is for its best site. The 12 chances that H₂ or CH₄ reacts at a collision with a metal were 1.6 decades off, too high in 12, which passes (rev-vdW-DF2 was 1.0 decades off, too high in 10, and passes). The 43 full layers' densities were 27% off, which misses. On metals the outcome was right for 42 of 43 molecules that react on heating, and 18 of 27 that leave whole, which misses. Another 5 of its slowest cases hadn't ended. No rate was checked for a precursor of Mo, Ru or Hf, on a native oxide, or for any precursor on a layer.", "definitions": "Energies are electronic ones, in eV, with no zero-point term. A binding energy, a top and a reaction energy count from the surface and the molecule apart, and are negative where they lie lower. A reaction's top is its highest saddle, or what stands in for one, and its products may lie higher still. Its barrier is that top above the whole molecule's bound state, as it's given. No barrier was searched between that state and the gas or a path's start, so the desorption barrier is taken as the binding's size. A reaction's values are those of the site where its path was followed, and its product may lie lower at another. A table of the fastest reaction's rates takes each method's own fastest at each temperature. But on a layer each reaction's way in from the gas was followed too, and gives the top where it's the harder step. A layer's loss counts from the intact layer, with any co-reactant apart. It's that of one of the better-held molecules, so a weaker one may go sooner, and the last ones later. A method that has no value for it is given r²SCAN+rVV10's in the fates. Those and the uptakes are a freshly dosed layer's, before any co-reactant. A star marks what is bound to the surface, and ·H a molecule or ligand that has taken up a hydrogen.", "rates": {"about": "Rates are by transition-state theory, from each named method's energies on r²SCAN+rVV10's structures, with a value for each temperature. The spread is the range of the methods' logarithms. rev-vdW-DF2 and optB88-vdW are close kin, so their agreement shows little. Gases are ideal, with their translation, rigid rotation, symmetry number and spin. Calculated vibrations are r²SCAN+rVV10's harmonic ones, of the whole molecule and of the surface's light atoms that it engages. A small imaginary one counts as real, and any under 50 cm⁻¹ is raised to that. Estimated vibrations come from a rule of ours, which turns a gas's rigid motions into soft vibrations and is fitted to calculated ones, so their prefactors are only typical ones. On 919 calculated states, most of them outside that fit, it misses the free energy's thermal part by 12% on average (about 13-fold in a rate at 280 °C), and by far more with bulky ligands, so it's shifted to match a like calculated state where there is one. For a bulky precursor that is bonded or reacting on an insulator's layer, that shift instead comes from fits of ours to how tightly its structure is held, made on about 4,000 calculated states. With each face left out in turn, they miss those states' thermal part by 5% on average (about threefold in a rate at 250 °C). They're less sure in the most crowded states, and at a top that is no saddle. On a conductor's layer the same fits are used, and are less sure, since they were made on insulators. They're corrected there by half of their mean miss on the clean face, for that precursor or else for others. Every site is taken to cover 0.2 nm², to match the calculated one, to ignore its neighbours and to trap each molecule that strikes it while it's empty. Desorption follows from that by detailed balance. “At once” marks a constant over kT/h, about 10¹³ s⁻¹, where this theory fails and no spread is given. A reaction's rate is how fast an unreacted site is converted for good, if that were its only reaction. A product can fall back until its by-product leaves, or until a further step uses it up, which is assumed to take a second. Only the time that a site spends unreacted is counted, so a rate can exceed that step's. A reaction with no barrier, whose product lies below the bound molecule, is taken straight from the gas, with no wait as that molecule, so its rate is an upper limit. A layer's group that leaves as a molecule counts as lost only once it's in the gas. An H atom that splits off an arriving molecule on a metal is assumed not to return. The rate includes the wait for a molecule, so it can't exceed the collisions, and methods that all reach that limit may still differ on the barrier. Tunnelling, other conformers and a weakly bound molecule's free gliding are left out, so the spread isn't the whole error. These are single steps on an ideal face, and not rates of growth.", "celsius": [150, 250, 350], "pressures_Pa": {"precursor": 10, "inhibitor": 100, "co-reactant": 100}}, "surfaces": {"Co(0001)": {"is": "bare Co(0001)", "work_function_eV": {"r²SCAN+rVV10": 5.11}}, "HfO₂": {"is": "amorphous HfO₂ with 6.7 OH per nm²", "note": "This is one patch of 1.2 nm² of one glass, whose sites differ from each other and from other patches'.", "slab's_band_edges_from_the_vacuum_eV": {"r²SCAN+rVV10": {"highest_filled": -5.69, "lowest_empty": -1.4}, "HSE06-D3(BJ)": {"highest_filled": -6.39, "lowest_empty": -1.07}}}}, "precursor_on_the_clean_surfaces": {"HfO₂": {"cell": "1.19 nm², 105 atoms before the gas, 1×1 k-points and 540 eV", "doubts": ["Some of these results are doubtful; see the notes after them."], "whole_molecule": {"held_by": "1 bond between its Hf and the face's O, 1 bond between its N and the face's Hf and 1 hydrogen bond between its N and the face's H", "shortest_distances_Å": {"its Hf to the face's O": 2.13, "its N to the face's Hf": 2.33, "its N to the face's H": 1.88}, "its_most_stretched_bond": "Hf–N, by 11%", "bader_charge_of_the_bound_molecule_e": 0.07, "binding_energy_eV": {"r²SCAN+rVV10": -2.19, "rev-vdW-DF2": -1.83, "optB88-vdW": -2.14, "HSE06-D3(BJ)": -2.18, "ωB97M-V": -2.24, "spread": "0.41 eV (19%)"}, "vibrations": "calculated", "desorption": {"log10_rate_constant_per_second": {"r²SCAN+rVV10": [-2.5, 2.2, 5.5], "rev-vdW-DF2": [1.7, 5.7, 8.3], "optB88-vdW": [-1.9, 2.7, 5.9], "HSE06-D3(BJ)": [-2.4, 2.3, 5.5], "ωB97M-V": [-3.2, 1.7, 5.0], "spread": [4.9, 4.0, 3.3]}}}, "fastest_reaction_by_r²SCAN+rVV10_at_250_C": {"equation": "O–H* + Hf(NMe₂)₄ → O–Hf(NMe₂)₃* + HNMe₂", "doubts": ["Some of these results are doubtful; see the notes after them."], "sort": "exchange of its NMe₂ with the face's O–H", "lengths_at_its_top_Å": {"O–H, parting": 1.1, "H–N, forming": 1.5, "Hf–O, forming": 2.56}, "desorption_barrier_of_the_by_product_eV": {"r²SCAN+rVV10": 1.08, "rev-vdW-DF2": 0.94, "optB88-vdW": 1.08, "HSE06-D3(BJ)": 0.92, "ωB97M-V": 1.17, "spread": "0.25 eV (23%)"}, "vibrations": "calculated and estimated", "notes_on_the_results": {"doubts": ["Another proposed path, which might be lower, came to nothing in DFT."]}}, "other_reactions": [{"equation": "Hf(NMe₂)₄ → HfC₈H₂₄N₄(H)*, with what it took from the face in brackets", "no_result": "DFT followed it, but its top, its product or its rate was unsound, so its values are left out. As calculated it wasn't clearly faster than those that are given, though it might be."}, {"equation": "Hf(NMe₂)₄ → Hf(NMe₂)₃* + NMe₂*", "no_result": "DFT followed it, but its top, its product or its rate was unsound, so its values are left out. As calculated it wasn't clearly faster than those that are given, though it might be."}], "notes_on_the_results": {"doubts": ["The face has rearranged under the bound molecule, in that 1 of its Hf–O bonds parted. The binding includes that, and no barrier to it was searched for."]}}, "Co(0001)": "It isn't given here."}, "inhibitor_on_the_clean_surfaces": {"Co(0001)": {"cell": "0.84 nm², 64 atoms before the gas, 3×3 k-points and 510 eV", "doubts": ["Some of these results are doubtful; see the notes after them."], "whole_molecule": {"held_by": "2 bonds between its N and the face's Co", "shortest_distances_Å": {"its N to the face's Co": 2.26}, "its_most_stretched_bond": "Si–N, by 4%", "bader_charge_of_the_bound_molecule_e": -0.03, "binding_energy_eV": {"r²SCAN+rVV10": -1.42, "rev-vdW-DF2": -1.1, "optB88-vdW": -1.23, "spread": "0.32 eV (23%)"}, "vibrations": "calculated", "desorption": {"log10_prefactor_per_second_at_250_C": 20.3, "log10_rate_constant_per_second": {"r²SCAN+rVV10": [4.3, 7.3, 9.4], "rev-vdW-DF2": [8.1, 10.5, 12.0], "optB88-vdW": [6.5, 9.2, 10.9], "spread": [3.8, 3.2, 2.6]}}}, "fastest_reaction_by_r²SCAN+rVV10_at_250_C": {"equation": "SiMe₂(NMe₂)₂ → C₆H₁₇N₂Si* + H*, by C–H scission", "doubts": ["Some of these results are doubtful; see the notes after them."], "sort": "scission of one of its C–H bonds", "lengths_at_its_top_Å": {"C–H, parting": 1.53}, "bader_charge_of_the_gas's_atoms_at_its_end_e": -0.79, "reaction_energy_eV": {"r²SCAN+rVV10": -1.62, "rev-vdW-DF2": -1.27, "optB88-vdW": -1.27, "spread": "0.35 eV (22%)"}, "vibrations": "calculated", "log10_prefactor_per_second_at_250_C": 12.4, "notes_on_the_results": {"doubts": ["By r²SCAN+rVV10 at 250 °C its H could return within a second, so its rate holds only if that H is carried off.", "On its path the molecule comes near its periodic image, so the values include that contact.", "Its reaction energy is that of a lower form of the product, to which no way was calculated."]}}, "other_reactions": [{"equation": "SiMe₂(NMe₂)₂ → SiMe₂(NMe₂)* + NMe₂*", "doubts": ["Some of these results are doubtful; see the notes after them."], "r²SCAN+rVV10": {"reaction_energy_eV": -1.49}, "notes_on_the_results": {"doubts": ["At 250 °C its product mostly falls back.", "On its path the molecule comes near its periodic image, so the values include that contact.", "Its reaction energy is that of a lower form of the product, to which no way was calculated."]}}], "notes_on_the_results": {"doubts": ["The bound molecule comes within 2.8 Å of its periodic image, so its energy includes that contact."]}}, "HfO₂": {"cell": "1.19 nm², 105 atoms before the gas, 1×1 k-points and 540 eV", "whole_molecule": {"held_by": "1 bond between its N and the face's Hf", "shortest_distances_Å": {"its N to the face's Hf": 2.64}, "its_most_stretched_bond": "Si–N, by 5%", "bader_charge_of_the_bound_molecule_e": 0.03, "binding_energy_eV": {"r²SCAN+rVV10": -1.23, "rev-vdW-DF2": -0.95, "optB88-vdW": -1.27, "HSE06-D3(BJ)": -1.35, "ωB97M-V": -1.39, "spread": "0.44 eV (36%)"}, "vibrations": "calculated", "desorption": {"log10_prefactor_per_second_at_250_C": 19.9, "log10_rate_constant_per_second": {"r²SCAN+rVV10": [6.8, 9.3, 11.0], "rev-vdW-DF2": [10.1, 12.0, "at once"], "optB88-vdW": [6.4, 9.0, 10.7], "HSE06-D3(BJ)": [5.3, 8.1, 10.0], "ωB97M-V": [5.0, 7.8, 9.7], "spread": [5.1, 4.2, null]}}}, "fastest_reaction_by_r²SCAN+rVV10_at_250_C": {"equation": "O–H* + SiMe₂(NMe₂)₂ → O–SiMe₂(NMe₂)* + HNMe₂", "sort": "exchange of its NMe₂ with the face's O–H", "lengths_at_its_top_Å": {"O–H, parting": 1.02, "H–N, forming": 1.61, "Si–O, forming": 2.42}, "reaction_energy_with_the_by_product_in_the_gas_eV": {"r²SCAN+rVV10": -1.39, "rev-vdW-DF2": -1.27, "optB88-vdW": -1.4, "HSE06-D3(BJ)": -1.47, "ωB97M-V": -1.35, "spread": "0.20 eV (14%)"}, "desorption_barrier_of_the_by_product_eV": {"r²SCAN+rVV10": 0.76, "rev-vdW-DF2": 0.74, "optB88-vdW": 0.87, "HSE06-D3(BJ)": 0.85, "ωB97M-V": 0.75, "spread": "0.13 eV (17%)"}, "vibrations": "calculated", "log10_prefactor_per_second_at_250_C": 11.0}, "other_reactions": [{"equation": "SiMe₂(NMe₂)₂ → SiMe₂(NMe₂)* + NMe₂*", "doubts": ["Some of these results are doubtful; see the notes after them."], "r²SCAN+rVV10": {"reaction_energy_eV": -0.83}, "notes_on_the_results": {"doubts": ["At 250 °C its product mostly falls back.", "Its reaction energy is that of a lower form of the product, to which no way was calculated."]}}]}}, "inhibitor_layers": {"Co(0001)": {"form": "a layer of SiC₆H₁₇N₂ from SiMe₂(NMe₂)₂, held by C–Co and N–Co bonds (SiMe₂(NMe₂)₂ → SiC₆H₁₇N₂* + ½ H₂)", "doubts": ["Some of these results are doubtful; see the notes after them."], "molecules_in_the_cell": 1, "molecules_per_nm2": 0.7, "height_Å": 5.2, "bonds_to_the_face": {"Si–Co": {"for_each_molecule": 1.0, "mean_Å": 2.83}, "C–Co": {"for_each_molecule": 1.0, "mean_Å": 2.04}, "N–Co": {"for_each_molecule": 2.0, "mean_Å": 2.19}}, "share_of_the_face_hidden_from_above": 0.36, "widest_opening_from_above_Å": 6.7, "energy_of_adding_the_first_eV": {"r²SCAN+rVV10": -1.2, "rev-vdW-DF2": -0.86, "optB88-vdW": -0.88, "spread": "0.34 eV (28%)"}, "loss_by_heat": {"equation": "C₆H₁₇N₂Si* → CH₂* + C₅H₁₅N₂Si*", "doubts": ["Only the scission of one of each molecule's Si–C bonds was searched. Its other bonds may part far sooner.", "Some of these results are doubtful; see the notes after them."], "reaction_energy_eV": {"r²SCAN+rVV10": 0.13, "rev-vdW-DF2": -0.12, "optB88-vdW": -0.02, "spread": "0.25 eV (192%)"}, "vibrations": "calculated and estimated", "log10_rate_of_crossing_its_top_per_molecule_per_second": {"r²SCAN+rVV10": [10.1, 10.6, 11.0], "rev-vdW-DF2": [11.6, 11.8, 12.0], "optB88-vdW": [10.4, 10.9, 11.2], "spread": [1.5, 1.2, 1.0]}, "notes_on_the_results": {"doubts": ["By r²SCAN+rVV10 at 250 °C its product mostly falls back, so its rate of crossing is an upper limit on its decomposing by this path.", "In C₆H₁₇N₂Si* → CH₂* + C₅H₁₅N₂Si* nothing was followed to the gas. Its products lie where the path ended, which may be far above their lowest places. So the molecule may decompose nearly as fast as it crosses that top."]}}, "loss_by_H₂O": {"equation": "C₆H₁₇N₂Si* + H₂O → SiMe₂(NMe₂)₂ + OH*", "reaction_energy_with_the_by_product_in_the_gas_eV": {"r²SCAN+rVV10": 0.34, "rev-vdW-DF2": 0.31, "optB88-vdW": 0.29, "spread": "0.05 eV (15%)"}, "vibrations": "calculated", "log10_rate_per_molecule_per_second": {"r²SCAN+rVV10": [-3.8, -2.7, -2.0], "rev-vdW-DF2": [-5.3, -3.9, -3.0], "optB88-vdW": [-4.8, -3.5, -2.7], "spread": [1.5, 1.2, 1.0]}}, "notes_on_the_results": {"doubts": ["The layer that we call full hides 36% of the face, not counting the face's own groups, and has an opening 6.7 Å wide. Molecules in another form might fill that."]}}, "HfO₂": {"form": "a layer of SiC₄H₁₂N from SiMe₂(NMe₂)₂, held by Si–O bonds, in place of some of the face's H (SiMe₂(NMe₂)₂ + H* → SiC₄H₁₂N* + C₂H₇N)", "molecules_in_the_cell": 2, "molecules_per_nm2": 1.7, "height_Å": 3.8, "bonds_to_the_face": {"Si–O": {"for_each_molecule": 1.0, "mean_Å": 1.63}}, "hydrogen_bonds": {"the face's O–H to its N": {"for_each_molecule": 1.0, "mean_Å": 1.73}}, "share_of_the_face_hidden_from_above": 0.65, "widest_opening_from_above_Å": 3.9, "widest_opening_with_one_missing_Å": 8.4, "face's_protons_left_in_the_cell": {"O–H": 6}, "energy_of_adding_the_first_eV": {"r²SCAN+rVV10": -1.39, "rev-vdW-DF2": -1.26, "optB88-vdW": -1.4, "HSE06-D3(BJ)": -1.47, "ωB97M-V": -1.35, "spread": "0.21 eV (15%)"}, "loss_by_heat": {"equation": "C₄H₁₂NOSi* + H* → C₄H₁₃NOSi", "note": "In r²SCAN+rVV10 its top is crossed far faster than this, and the rate is set by the escape of what leaves.", "reaction_energy_with_the_by_product_adsorbed_eV": {"r²SCAN+rVV10": 0.96, "rev-vdW-DF2": 1.02, "optB88-vdW": 0.99, "HSE06-D3(BJ)": 0.99, "ωB97M-V": 0.86, "spread": "0.16 eV (17%)"}, "reaction_energy_with_the_by_product_in_the_gas_eV": {"r²SCAN+rVV10": 2.64, "rev-vdW-DF2": 2.44, "optB88-vdW": 2.71, "HSE06-D3(BJ)": 2.67, "ωB97M-V": 2.68, "spread": "0.27 eV (10%)"}, "vibrations": "calculated", "log10_rate_per_molecule_per_second": {"r²SCAN+rVV10": [-11.4, -5.6, -1.7], "rev-vdW-DF2": [-9.0, -3.6, 0.0], "optB88-vdW": [-12.2, -6.2, -2.2], "HSE06-D3(BJ)": [-11.7, -5.9, -1.9], "ωB97M-V": [-11.9, -6.0, -2.0], "spread": [3.2, 2.6, 2.2]}}, "loss_by_H₂O": {"equation": "C₄H₁₂NOSi* + H₂O → C₄H₁₃NOSi + OH*", "note": "In r²SCAN+rVV10 its top is crossed far faster than this, and the rate is set by the escape of what leaves.", "reaction_energy_with_the_by_product_adsorbed_eV": {"r²SCAN+rVV10": -0.1, "rev-vdW-DF2": -0.01, "optB88-vdW": -0.12, "HSE06-D3(BJ)": -0.01, "ωB97M-V": -0.11, "spread": "0.11 eV (110%)"}, "reaction_energy_with_the_by_product_in_the_gas_eV": {"r²SCAN+rVV10": 0.99, "rev-vdW-DF2": 0.94, "optB88-vdW": 1.13, "HSE06-D3(BJ)": 1.14, "ωB97M-V": 1.01, "spread": "0.20 eV (20%)"}, "vibrations": "calculated", "log10_rate_per_molecule_per_second": {"r²SCAN+rVV10": [-3.0, -0.9, 0.6], "rev-vdW-DF2": [-2.5, -0.4, 0.9], "optB88-vdW": [-4.8, -2.3, -0.6], "HSE06-D3(BJ)": [-4.9, -2.4, -0.7], "ωB97M-V": [-3.3, -1.1, 0.4], "spread": [2.4, 2.0, 1.6]}}}}, "precursor_on_a_full_layer": {"Co(0001)": {"note": "These take the layer as given, though r²SCAN+rVV10 doesn't show it to stay at 150 or 250 or 350 °C.", "cell": "1.47 nm², with 138 atoms in the slab and its layer, 2×2 k-points and a cutoff of 510 eV", "doubts": ["Some of these results are doubtful; see the notes after them."], "whole_molecule": {"held_by": "bonding of its N to the face's Co and bonding of its Hf to the face's Co", "shortest_distances_Å": {"its Hf to the face's Co": 2.84, "its N to the face's Co": 2.0}, "height_of_its_Hf_above_the_undisturbed_layer's_highest_heavy_atom_Å": -1.9, "bader_charge_of_the_bound_molecule_e": 0.04, "binding_energy_eV": {"r²SCAN+rVV10": -1.89, "rev-vdW-DF2": -1.61, "optB88-vdW": -1.92, "spread": "0.31 eV (16%)"}, "vibrations": "estimated", "desorption": {"log10_prefactor_per_second_at_250_C": 23.9, "log10_rate_constant_per_second": {"r²SCAN+rVV10": [2.3, 6.5, 9.3], "rev-vdW-DF2": [5.6, 9.1, 11.5], "optB88-vdW": [2.0, 6.2, 9.0], "spread": [3.6, 2.9, 2.5]}}}, "fastest_reaction_by_r²SCAN+rVV10_at_250_C": {"equation": "Hf(NMe₂)₄ → Hf(NMe₂)₃* + NMe₂*", "doubts": ["Some of these results are doubtful; see the notes after them."], "sort": "scission of its Hf–NMe₂ bond", "lengths_at_its_top_Å": {"Hf–N, parting": 3.06}, "vibrations": "estimated", "log10_prefactor_per_second_at_250_C": 14.5, "notes_on_the_results": {"doubts": ["Its saddle wasn't followed down to the reactants and the products.", "The search moved inhibitors by up to 3.9 Å across the face, and the energies include that. No barrier to those moves was calculated, so the layer may block more than this shows."]}}, "other_reactions": [{"equation": "Hf(NMe₂)₄ → C₈H₂₃HfN₄* + H*, by C–H scission"}], "notes_on_the_results": {"doubts": ["The search moved inhibitors by up to 2.9 Å across the face, and the energies include that. No barrier to those moves was calculated, so the layer may block more than this shows."]}}, "HfO₂": {"cell": "1.19 nm², with 139 atoms in the slab and its layer, 1×1 k-points and a cutoff of 540 eV", "not_searched": ["The clean face's reaction Hf(NMe₂)₄ → Hf(NMe₂)₃* + NMe₂* wasn't searched here."], "whole_molecule": {"held_by": "no bond or hydrogen bond, going by distances", "shortest_distances_Å": {"its Hf to an inhibitor's H": 3.09}, "height_of_its_Hf_above_the_undisturbed_layer's_highest_heavy_atom_Å": 0.4, "bader_charge_of_the_bound_molecule_e": 0.01, "binding_energy_eV": {"r²SCAN+rVV10": -0.91, "rev-vdW-DF2": -0.74, "optB88-vdW": -1.16, "HSE06-D3(BJ)": -1.03, "ωB97M-V": -1.04, "spread": "0.42 eV (46%)"}, "vibrations": "estimated", "desorption": {"log10_prefactor_per_second_at_250_C": 19.1, "log10_rate_constant_per_second": {"r²SCAN+rVV10": [9.6, 11.4, 12.7], "rev-vdW-DF2": [11.6, 13.0, "at once"], "optB88-vdW": [6.6, 9.0, 10.6], "HSE06-D3(BJ)": [8.2, 10.3, 11.7], "ωB97M-V": [8.0, 10.1, 11.6], "spread": [5.0, 4.0, null]}}}, "other_reactions": [{"equation": "Hf(NMe₂)₄ → HfC₈H₂₄N₄(H)*, with what it took from the face in brackets", "doubts": ["Some of these results are doubtful; see the notes after them."], "notes_on_the_results": {"doubts": ["At 250 °C its product mostly falls back.", "Its product has a HfC₈H₂₅N₄ with no bond to the face or the layer. Whether that would stay wasn't calculated."]}}, {"equation": "O–[C₄H₁₂NSi]* + Hf(NMe₂)₄ → O–Hf(NMe₂)₃* + [C₄H₁₂NSi]NMe₂, where the inhibitor's group is in square brackets", "doubts": ["Some of these results are doubtful; see the notes after them."], "r²SCAN+rVV10": {"reaction_energy_with_the_by_product_in_the_gas_eV": -0.34}, "notes_on_the_results": {"doubts": ["Its saddle wasn't followed down to the reactants and the products.", "Other bonds changed too, or an inhibitor was pushed up, and the energies include that."]}}]}}, "precursor_on_a_layer_with_one_molecule_missing": {"Co(0001)": "The cell holds one molecule, so this is the clean surface.", "HfO₂": {"cell": "1.19 nm², with 122 atoms in the slab and its layer, 1×1 k-points and a cutoff of 540 eV", "not_searched": ["The clean face's reaction Hf(NMe₂)₄ → Hf(NMe₂)₃* + NMe₂* wasn't searched here."], "whole_molecule": {"held_by": "hydrogen bonding of its N to the face's H", "shortest_distances_Å": {"its N to the face's H": 1.82}, "height_of_its_Hf_above_the_undisturbed_layer's_highest_heavy_atom_Å": -1.7, "bader_charge_of_the_bound_molecule_e": 0.08, "binding_energy_eV": {"r²SCAN+rVV10": -1.45, "rev-vdW-DF2": -1.22, "optB88-vdW": -1.71, "HSE06-D3(BJ)": -1.71, "ωB97M-V": -1.49, "spread": "0.49 eV (34%)"}, "vibrations": "estimated", "desorption": {"log10_prefactor_per_second_at_250_C": 19.1, "log10_rate_constant_per_second": {"r²SCAN+rVV10": [3.1, 6.2, 8.2], "rev-vdW-DF2": [5.9, 8.4, 10.1], "optB88-vdW": [0.1, 3.7, 6.2], "HSE06-D3(BJ)": [0.0, 3.7, 6.1], "ωB97M-V": [2.7, 5.8, 7.9], "spread": [5.9, 4.7, 4.0]}}}, "fastest_reaction_by_r²SCAN+rVV10_at_250_C": {"equation": "O–H* + Hf(NMe₂)₄ → O–Hf(NMe₂)₃* + HNMe₂", "doubts": ["Some of these results are doubtful; see the notes after them."], "sort": "exchange of its NMe₂ with the face's O–H", "lengths_at_its_top_Å": {"O–H, parting": 1.16, "H–N, forming": 1.38, "Hf–O, forming": 2.03}, "reaction_energy_with_the_by_product_in_the_gas_eV": {"r²SCAN+rVV10": -1.95, "rev-vdW-DF2": -1.66, "optB88-vdW": -2.05, "HSE06-D3(BJ)": -2.17, "ωB97M-V": -2.04, "spread": "0.51 eV (26%)"}, "vibrations": "estimated", "log10_prefactor_per_second_at_250_C": 8.1, "notes_on_the_results": {"doubts": ["Other bonds changed too, or an inhibitor was pushed up, and the energies include that."]}}, "other_reactions": [{"equation": "Hf(NMe₂)₄ → HfC₈H₂₄N₄(H)*, with what it took from the face in brackets, where the product has changes beyond this equation (1 more N–H bond formed with the surface's H)", "doubts": ["Some of these results are doubtful; see the notes after them."], "r²SCAN+rVV10": {"reaction_energy_eV": -3.18}, "notes_on_the_results": {"doubts": ["Other bonds changed too, or an inhibitor was pushed up, and the energies include that."]}}, {"doubts": ["Its top is a structure with a sum of its reacting bonds' lengths held where, in DFT's own scan along that, the force on its spring changed sign.", "Some of these results are doubtful; see the notes after them."], "r²SCAN+rVV10": {"reaction_energy_with_the_by_product_in_the_gas_eV": -0.28}, "notes_on_the_results": {"doubts": ["Its top is a constrained structure, and no saddle.", "Other bonds changed too, or an inhibitor was pushed up, and the energies include that."]}}, {"equation": "Hf(NMe₂)₄ → its products* (H–N formed)", "doubts": ["Some of these results are doubtful; see the notes after them."], "r²SCAN+rVV10": {"reaction_energy_eV": -2.06}, "notes_on_the_results": {"doubts": ["No barrier was found.", "At 250 °C its product mostly falls back.", "That nothing hinders its way from the gas is the learned potential's finding alone.", "Other bonds changed too, or an inhibitor was pushed up, and the energies include that."]}}]}}, "comparison": {"about": "These are calculated steps on ideal slabs, and no forecast of whether or where a film grows, even where the methods agree. A rule that we built on such steps called 22 of 50 published cases of selective deposition rightly (44%), where always saying “no selectivity” gets 25. What follows comes from the same states as the rates above. The precursor's uptake is how often an empty site gains it for at least a second. Where the bound molecule stays that long, every collision is assumed to count, less any that a calculated saddle before that state turns back. Otherwise it's the collisions times the chance of its likeliest reaction that leaves its central atom there. It has a range where a product can fall back or carry that atom off, or where the whole molecule, if it ignored its neighbours, would fill most sites but leaves within a second, as the further step that uses that state up takes a second or no time. Where r²SCAN+rVV10 has a by-product leave within that second, its calculated exit is the further step, and gives no range. By our own criterion the inhibitor stays where a lone molecule takes the layer's form within 100 s at 100 Pa, and then can't return to the gas within a second. A form that loses an H to a metal, or an acidic one to a bare metallic nitride's N or a metal's adsorbed O (whose hop to the metal is assumed), stays instead unless it's over 0.2 eV uphill in free energy, with that H adsorbed or gone as H₂ at 0.1 Pa, and always where we lack the H's energy. The layer is then taken to be complete, unless heat removes one of its molecules, or takes one over the top of a scission on a metal (other than a β hydrogen's), within a second, which may only thin it, and the precursor then has no rate. Nor has it where a form that wouldn't last crosses such a top, or loses one of two fragments other than H, sooner than it returns to the gas. Otherwise, where no form stays the surface is taken to be clean, though a few molecules may still break there, and where only another form does, whose layer wasn't calculated, the precursor has no rate. A layer is full by our own cut-off on what a further molecule gains, and a missing molecule's site is as it was before the inhibitor came. Further bonds, cross-links and reactions of a molecule's leftover ligands are left out, and only a few sorts of loss were searched. A form that has given off a by-product is assumed not to return, though on a hydroxylated oxide it might, by taking a neighbouring OH's proton.", "the_inhibitor's_fate": {"Co(0001)": {"note": "These leave out a possible way of decomposing, which wasn't searched.", "r²SCAN+rVV10": ["thins or decomposes", "thins or decomposes", "thins or decomposes"], "rev-vdW-DF2": ["thins or decomposes", "thins or decomposes", "thins or decomposes"], "optB88-vdW": ["thins or decomposes", "thins or decomposes", "thins or decomposes"]}, "HfO₂": {"r²SCAN+rVV10": ["stays", "stays", "stays"], "rev-vdW-DF2": ["stays", "stays", "stays"], "optB88-vdW": ["stays", "stays", "stays"], "HSE06-D3(BJ)": ["stays", "stays", "stays"], "ωB97M-V": ["stays", "stays", "stays"]}}, "at_250_C": {"the inhibitor": "By r²SCAN+rVV10, on Co(0001) the inhibitor thins or decomposes, and on HfO₂ it stays. On Co(0001) the layer's form lasts only if the H that it loses is carried off. On Co(0001) heat breaks up a molecule of the layer in very roughly 10^-11 s (C₆H₁₇N₂Si* → CH₂* + C₅H₁₅N₂Si*, +0.1 eV), though its fragments may rejoin. What that leaves can differ from the calculated gap. On Co(0001) H₂O removes a molecule of the layer in about 10^3 s (C₆H₁₇N₂Si* + H₂O → SiMe₂(NMe₂)₂ + OH*, +0.3 eV). What that leaves can differ from the calculated gap. On HfO₂ H₂O removes a better-held molecule of the layer in about 10^1 s (C₄H₁₂NOSi* + H₂O → C₄H₁₃NOSi + OH*, +1.0 eV). What that leaves can differ from the calculated gap. On HfO₂ one more molecule would still lower the free energy, by about 0.7 eV, so a real layer may be denser, and may block better. On HfO₂ each of its molecules keeps a reactive group on its Si, whose further reactions are left out. The film's own surface is like HfO₂, so in this model further doses of the inhibitor would fare on the film as they do there."}}, "run_times": {"about": "Measured hours of all the calculations that this pair draws on, most of which other records share. A card is a GPU.", "programs": ["dft", "dft", "PET-MAD-S 1.6.0", "PET-OMat-S 1.0.0", "simple-dftd3 1.7"], "r²SCAN+rVV10": {"core_hours": 2698.02}, "rev-vdW-DF2": {"core_hours": 139.82}, "optB88-vdW": {"core_hours": 136.14}, "HSE06-D3(BJ)": {"core_hours": 99.77, "card_hours": 0.29}, "ωB97M-V": {"core_hours": 176.34, "card_hours": 0.7}, "searches, and other runs": {"core_hours": 656.95, "card_hours": 0.34}}}